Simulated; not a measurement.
{"formula": "KF4", "space_group": "P4/mbm", "property": "band gap", "method": {"name": "HSE06, without phonons or spin–orbit coupling, but for the values that name the coupling", "program": "dft"}, "notes": ["The remaining notes are on the crystal's structure and ground state.", "DFT overbinds the F₃⁻ ion. In our test of the free ion, F⁻ and F₂ bind by 1.03 eV in CCSD(T), but by 1.76 in r²SCAN and 1.24 in HSE06. So a crystal that holds it can seem more stable than it is, by about that difference for each ion. In our tests on three salts of Br₃⁻ and I₃⁻, which are measured from the solid halogens, r²SCAN and HSE06 differed by under 0.1 eV, against 0.6 to 0.7 for those of F₃⁻."], "structure": {"cell": {"a": 9.257, "c": 3.833}, "sites": [["K", "4g", 0.2254, 0.7254, 0], ["F", "4e", 0, 0, 0.1828], ["F", "4h", 0.3877, 0.8877, 0.5], ["F", "8j", 0.0157, 0.7452, 0.5]], "relaxed_in": "r²SCAN", "starting_structure": "a calculated one from the Alexandria database"}, "values": {"band_gap_eV": 4.03, "gap_type": "direct", "valence_top_at": "Z", "conduction_bottom_at": "Z", "least_direct_gap_eV": 4.03, "band_gap_with_spin_orbit_eV": 4.03}, "ground_state": {"method": "r²SCAN", "program": "dft", "energy_above_hull_meV_per_atom": 75, "band_gap_eV": 2.21, "magnetic_order": "none"}, "notes_on_the_results": {"notes": ["Spin–orbit coupling doesn't change the gap in r²SCAN on this structure, and so is taken not to change HSE06's."], "on_the_method": {"known_error": "In our tests on ten ionic halides to which it gave 4 to 6 eV, HSE06 was 1.1 to 2.6 eV narrower than the measured band gap."}}, "run_times": {"this_property": ["HSE06 single point (20 atoms, 32 k-points): 39 s on 16 vCPUs (Intel Xeon).", "r²SCAN+SOC single point with band energies (20 atoms, 32 k-points, with a search for the band edges over many further k-points): 16 s on 16 vCPUs (Intel Xeon).", "Together these used 15 vCPU-minutes.", "Of these, the runs added for a study of the band edges with spin–orbit coupling (methods run: r²SCAN+SOC) used 4.3 vCPU-minutes.", "A calculation may also rest on runs that weren't added for it."]}}